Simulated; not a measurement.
{"formula": "BaCaPtO3", "space_group": "C2/m", "property": "band gap", "method": {"name": "HSE06, without phonons or spin–orbit coupling, but for the values that name the coupling", "program": "dft", "known_error": "We have no test on such crystals, and in our tests on nine compounds of Pd, Pt or Ir without moments, none an oxide, fluoride or chloride, HSE06 missed the measured gap by 0.3 eV on average, either way."}, "notes": ["The change that spin–orbit coupling makes to the gap is from HSE06 made self-consistent with it.", "Coordinates of k are in the reciprocal axes of the conventional cell."], "structure": {"cell": {"a": 13.227, "b": 3.959, "c": 7.354, "beta": 105.84}, "sites": [["Ba", "4i", 0.1439, 0, 0.076], ["Ca", "4i", 0.1497, 0, 0.5693], ["Pt", "4i", 0.4977, 0, 0.7336], ["O", "4i", -0.0006, 0, 0.3041], ["O", "4i", 0.335, 0, 0.6466], ["O", "4i", 0.3418, 0, 0.1931]], "relaxed_in": "r²SCAN", "starting_structure": "a calculated one from the Alexandria database"}, "values": {"band_gap_eV": 2.19, "gap_type": "direct", "valence_top_at": "zone-boundary point k = (0.5, 0.5, 0)", "conduction_bottom_at": "zone-boundary point k = (0.5, 0.5, 0)", "least_direct_gap_eV": 2.19, "band_gap_with_spin_orbit_eV": 1.96, "least_direct_gap_with_spin_orbit_eV": 1.96}, "ground_state": {"method": "r²SCAN", "program": "dft", "energy_above_hull_meV_per_atom": 59, "band_gap_eV": 1.12, "band_gap_with_spin_orbit_eV": 1.1, "magnetic_order": "none"}, "run_times": {"this_property": ["HSE06 single point (12 atoms, 80 k-points): 20 s on 16 vCPUs (AMD EPYC).", "HSE06 single point with band energies (12 atoms, 25 k-points, bands at 1 k-point): 10 s on 16 vCPUs (AMD EPYC).", "HSE06+SOC single point with band energies (12 atoms, 25 k-points, bands at 1 k-point): 79 s on 16 vCPUs (AMD EPYC).", "Together these used 29 vCPU-minutes."]}}